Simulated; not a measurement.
{"formula": "Sc2Ru", "space_group": "I4/mmm", "property": "optical response and colour of a metal", "method": {"name": "r²SCAN", "program": "dft", "known_error": "In our tests on 21 metals, its reflectance near 633 nm missed the measured one by 4 percentage points in the median, but by 19 to 28 in copper, TiN and AuAl₂, and in an earlier test by 38 in VN."}, "notes": ["The spectrum is that of independent particles, without local fields or spin–orbit coupling. The free electrons' damping isn't calculated, but taken as 0.1 eV. The transitions between bands are smeared by 0.1 eV, and their lifetimes, which would smooth peaks and dips, are left out.", "A reflectance is a flat surface's at normal incidence, and the colour is that of its mirror reflection in daylight. They and ε are means over polarisations. The film is free-standing and has that mean ε, and the sunlight is AM1.5G. The sphere is far smaller than the wavelength, and a value for a range is a mean over photon energy. The dip is the lowest clear local minimum from 390 to 750 nm, and its place is only rough."], "caution": "Some of these results are doubtful; see the notes after them.", "values": {"unscreened_plasma_energy_of_free_electrons_eV": null, "polarisation_of_plasmon_and_onset": "none, as they are those of the mean ε", "lowest_plasmon_eV": null, "interband_onset_eV": null, "reflectance_percent": {"450 nm": 41, "550 nm": 42, "633 nm": 47, "650 nm": 49}, "permittivity_at_633_nm": {"ε1": 0.94, "ε2": 14}, "dip_in_reflectance": {"wavelength_nm": 460, "reflectance_percent": 41}, "interband_ε2": {"0.5 eV": 96, "0.75 eV": 41, "1 eV": 34, "1.25 eV": 31, "1.5 eV": 27, "2 eV": 14, "3 eV": 16, "5 eV": 10}, "colour_CIELAB": {"L*": 71, "a*": 2, "b*": 1, "C*": 2}, "sunlight_absorbed_by_an_opaque_piece_percent": 45, "daylight_through_a_10_nm_film_percent": 32, "width_of_hyperbolic_range_eV": 0.06, "absorption_of_a_small_sphere_in_water_um2_per_um3": {"400 to 700 nm": 15, "700 to 1350 nm": 5.3}, "mean_interband_ε2_from_800_to_2500_nm": 41}, "structure": {"cell": {"a": 3.236, "c": 11.366}, "sites": [["Sc", "4e", 0, 0, 0.367], ["Ru", "2a", 0, 0, 0]], "relaxed_in": "r²SCAN", "starting_structure": "a calculated one, made by putting other elements into a structure from the Materials Project or the Crystallography Open Database and relaxing it with the learned potential PET-OMat"}, "ground_state": {"method": "r²SCAN", "program": "dft", "energy_above_hull_meV_per_atom": 0, "magnetic_order": "none"}, "notes_on_the_results": {"notes": ["In this method it is a semimetal, whose few free carriers depend on how the Fermi level is smeared. Their plasma energy comes out about 1.4 eV (0.9 across c and 2.0 along c), which is too rough to count as a value, and the plasmon gets none either.", "Up to 8 eV, the mean ε₂ of the transitions between bands has local peaks of 105 at 0.4 eV and 17 at 4.4 eV. It is already over 1 at 0.3 eV, the lowest energy that is looked at, so no onset is given.", "At 633 nm, by axis, ε is 1.8 + 17i across c and −0.82 + 8.3i along c. Depending on the polarisation, it reflects 50% across c and 41% along c, a contrast of 8 points by the unrounded values.", "The absorption of a small sphere of it in water has no strong, clear peak between 0.5 and 5 eV, but rises to 51 μm² per μm³ by 5 eV. The sphere's plasmon needs ε₁ near −3.5 and a small ε₂.", "From 0.82 eV to 0.88 eV the crystal is hyperbolic: ε₁ is negative for one polarisation and positive for another, and in both larger in size than ε₂. The loss matters least at 0.86 eV, where ε is 34 + 31i across c and −48 + 46i along c. Its lower end is set by the negative ε₁, and just beyond it ε is −54 + 55i along c. Its upper end is set by the positive ε₁, and just beyond it ε is 33 + 33i across c.", "The remaining notes are on the crystal's structure and ground state.", "The ground state's bands, in r²SCAN, touch or overlap only slightly, and that functional can close a real gap."]}, "run_times": {"this_property": ["r²SCAN single point with independent-particle optics (3 atoms, 1,125 k-points, 33 empty bands): 3.3 min on 4 vCPUs (AMD EPYC)."]}}